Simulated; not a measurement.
{"formula": "Ca2Ir", "space_group": "C2/m", "property": "Mössbauer parameters", "of": {"nucleus": "193Ir"}, "method": {"name": "r²SCAN", "program": "dft", "known_error": "These runs use's own PAW data, which differ from the ground state's."}, "notes": ["Spin–orbit coupling is left out, which can move the gradients at and beside Ir. In our tests it moved some heavy elements' by next to nothing, and Bi's in Bi₂Se₃ by over half."], "structure": {"cell": {"a": 10.003, "b": 4.517, "c": 7.733, "beta": 117.42}, "sites": [["Ca", "4i", 0.095, 0, 0.3697], ["Ca", "4i", 0.3027, 0, 0.8926], ["Ir", "4i", 0.3918, 0, 0.3292]], "relaxed_in": "r²SCAN", "starting_structure": "a calculated one from the Alexandria database"}, "values": {"sites": {"Ir": {"isomer_shift_mm_per_s": 1.91, "quadrupole_splitting_mm_per_s": 0.86, "Vzz_1e21_V_per_m2": 5.19, "asymmetry": 0.68, "Vzz_axis": "along b"}}}, "ground_state": {"method": "r²SCAN", "program": "dft", "energy_above_hull_meV_per_atom": 44, "magnetic_order": "none"}, "notes_on_the_results": {"notes": ["The parameters are for atoms at rest. Velocities are for the γ ray of 73 keV. The splitting has the sign of eQVzz, for the ground level's tabulated quadrupole moment Q of +751 mb (Stone, IAEA, INDC(NDS)-0833, 2021).", "By Löwdin's projections in the DFT code, Ir's d orbitals hold 8.32 electrons, and dxy + dx²−y² − (dxz + dyz)/2 − dz² is −0.14, with z along the axis of Vzz. These counts move charge from anions to cations, so they compare only between sites with like neighbours, and to about 0.03 electron. A positive imbalance makes Vzz more positive, but uneven p orbitals, which aren't counted, often outweigh it.", "The isomer shift is against Ir metal, from the density at the nucleus by a straight line that is fitted to the measured shifts of 7 sites. So few sites make the known error itself unsure, and five of them are complex ions, which we calculated in salts of our own choice."]}, "run_times": {"this_property": ["r²SCAN single point with electric field gradients (6 atoms, 2,700 k-points): 2.2 min on 4 vCPUs (Intel Xeon).", "r²SCAN single point with electric field gradients on a coarser k-mesh as a check (6 atoms, 1,344 k-points): 3.3 min on 4 vCPUs (Intel Xeon).", "r²SCAN single point (6 atoms, 576 k-points): 51 s on 4 vCPUs (Intel Xeon).", "Together these used 25 vCPU-minutes."]}}